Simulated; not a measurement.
{"material": "amorphous P₀.₇Sc₀.₃O₂.₂ on GaN", "family": "amorphous insulators on GaN and silicon carbide", "design": {"channel": "GaN", "host": "P", "guest": "Sc", "share": 0.3, "nitrogen": 0}, "what": "one periodic stack of amorphous P₀.₇Sc₀.₃O₂.₂ and GaN(0001), with two interfaces", "formula": "Ga120Sc11H18N120O88P25", "method": "Quenched from the melt with the learned potential PET-MAD, and partly relaxed in r²SCAN with the channel's inner planes held. The barriers use this stack's line-up, HSE06 edges for the channel, and dielectric-dependent PBE0 edges for the vibrating glass. The channel is two mirrored halves, whose backs are capped with hydrogen and face each other across a gap.", "check_against_measurements": {"summary": "Barriers for holes were compared with 18 photoemission values from three groups, mostly of simple oxides on GaN. A change of insulator within one group's values was 0.63 eV off, against 1.03 eV for predicting no change, but among the metal oxides alone it was hardly better than predicting no change. Barriers for electrons failed the same check (1.6 eV off, no better than no change), and oxynitrides, the interface's own dipole and the other properties are unchecked.", "properties": {"barrier for holes": {"bar": "missed, with an error in a change of 0.63 eV, where 0.5 was allowed and predicting no change gives 1.03", "least_change_taken_as_resolved": "0.65 eV"}}, "failed": {"barrier for electrons": "an error in a change of 1.63 eV, against a bar of 0.50 and 1.60 for predicting no change"}}, "known_limit": "Against 12 measured cases on GaN and SiC, ten of this method's conduction edges were within about 0.8 eV, as often high as low. MgO's was about 3 eV too low, and that of an oxide of Al and Ti 1.5 eV too high. So a change in the barrier for electrons between insulators was no better than predicting none.", "caveats": ["By our own rule, a cell is partly crystallised if its cations' strongest Bragg peak is over half a perfect crystal's. Glassy ones have 0.15 to 0.4 of it, and some lie between.", "The hybrid's gaps of these glasses can miss those of real films by about 2 eV either way. Silica's is 9.9 eV against a measured 8.9 (Afanas'ev and Stesmans, 2000), and MgO's barriers on GaN are 2.3 eV for holes and 0.1 for electrons, against a measured 1.2 and 2.8 (Supardan and colleagues, 2019)."], "quench_ps": 13.8, "partly_crystallised": false, "strongest_bragg_peak_of_the_cations": 0.226, "barriers_ev": {"electrons": 4.411, "holes": 1.514}, "r2scan_gap_at_one_k_point_ev": 2.152, "largest_force_left_ev_angstrom": 0.097, "structure_from_learned_potential": {"lattice_angstrom": [[9.567, 5.524, 0.0], [-9.567, 5.524, 0.0], [0.0, 0.0, 47.701]], "sites_fractional": [["Ga", 0.999, 0.502, 0.5879], ["Ga", 0.1684, 0.8364, 0.5874], ["Ga", 0.0003, 0.001, 0.5866], ["Ga", 0.1672, 0.3318, 0.5871], ["Ga", 0.3313, 0.6653, 0.586], ["Ga", 0.336, 0.1685, 0.5861], ["Ga", 0.4992, 0.4974, 0.5875], ["Ga", 0.6724, 0.8374, 0.588], ["Ga", 0.505, 0.0015, 0.5857], ["Ga", 0.675, 0.3357, 0.5889], ["Ga", 0.8309, 0.666, 0.5888], ["Ga", 0.8356, 0.1639, 0.5869], ["N", 0.1656, 0.6691, 0.5745], ["N", 0.3365, 0.001, 0.5746], ["N", 0.1674, 0.1653, 0.5734], ["N", 0.3335, 0.5004, 0.574], ["N", 0.501, 0.8311, 0.5749], ["N", 0.5072, 0.334, 0.5746], ["N", 0.6646, 0.6663, 0.5754], ["N", 0.8345, 0.999, 0.5723], ["N", 0.6708, 0.1685, 0.5742], ["N", 0.8342, 0.5036, 0.5742], ["N", 0.9995, 0.8315, 0.5754], ["N", 0.002, 0.3358, 0.5752], ["Ga", 0.1658, 0.6667, 0.5335], ["Ga", 0.3336, 0.0002, 0.5333], ["Ga", 0.1663, 0.1663, 0.5331], ["Ga", 0.3335, 0.4997, 0.5333], ["Ga", 0.5008, 0.8328, 0.5335], ["Ga", 0.5019, 0.3338, 0.5337], ["Ga", 0.6665, 0.6668, 0.5341], ["Ga", 0.8333, 0.9998, 0.5327], ["Ga", 0.6679, 0.1679, 0.5335], ["Ga", 0.833, 0.5005, 0.5337], ["Ga", 0.9993, 0.8326, 0.5339], ["Ga", 0.0003, 0.3337, 0.5339], ["N", 0.0, 0.5, 0.5203], ["N", 0.1667, 0.8333, 0.5203], ["N", 0.0, 0.0, 0.5203], ["N", 0.1667, 0.3333, 0.5203], ["N", 0.3333, 0.6667, 0.5203], ["N", 0.3333, 0.1667, 0.5203], ["N", 0.5, 0.5, 0.5203], ["N", 0.6667, 0.8333, 0.5203], ["N", 0.5, 0.0, 0.5203], ["N", 0.6667, 0.3333, 0.5203], ["N", 0.8333, 0.6667, 0.5203], ["N", 0.8333, 0.1667, 0.5203], ["Ga", 0.0, 0.5, 0.4793], ["Ga", 0.1667, 0.8333, 0.4793], ["Ga", 0.0, 0.0, 0.4793], ["Ga", 0.1667, 0.3333, 0.4793], ["Ga", 0.3333, 0.6667, 0.4793], ["Ga", 0.3333, 0.1667, 0.4793], ["Ga", 0.5, 0.5, 0.4793], ["Ga", 0.6667, 0.8333, 0.4793], ["Ga", 0.5, 0.0, 0.4793], ["Ga", 0.6667, 0.3333, 0.4793], ["Ga", 0.8333, 0.6667, 0.4793], ["Ga", 0.8333, 0.1667, 0.4793], ["N", 0.1667, 0.6667, 0.4659], ["N", 0.3333, 1.0, 0.4659], ["N", 0.1667, 0.1667, 0.4659], ["N", 0.3333, 0.5, 0.4659], ["N", 0.5, 0.8333, 0.4659], ["N", 0.5, 0.3333, 0.4659], ["N", 0.6667, 0.6667, 0.4659], ["N", 0.8333, 1.0, 0.4659], ["N", 0.6667, 0.1667, 0.4659], ["N", 0.8333, 0.5, 0.4659], ["N", 0.0, 0.8333, 0.4659], ["N", 1.0, 0.3333, 0.4659], ["Ga", 0.1667, 0.6667, 0.4249], ["Ga", 0.3333, 1.0, 0.4249], ["Ga", 0.1667, 0.1667, 0.4249], ["Ga", 0.3333, 0.5, 0.4249], ["Ga", 0.5, 0.8333, 0.4249], ["Ga", 0.5, 0.3333, 0.4249], ["Ga", 0.6667, 0.6667, 0.4249], ["Ga", 0.8333, 1.0, 0.4249], ["Ga", 0.6667, 0.1667, 0.4249], ["Ga", 0.8333, 0.5, 0.4249], ["Ga", 0.0, 0.8333, 0.4249], ["Ga", 1.0, 0.3333, 0.4249], ["N", 0.0, 0.5, 0.4114], ["N", 0.1667, 0.8333, 0.4114], ["N", 0.0, 0.0, 0.4114], ["N", 0.1667, 0.3333, 0.4114], ["N", 0.3333, 0.6667, 0.4114], ["N", 0.3333, 0.1667, 0.4114], ["N", 0.5, 0.5, 0.4114], ["N", 0.6667, 0.8333, 0.4114], ["N", 0.5, 0.0, 0.4114], ["N", 0.6667, 0.3333, 0.4114], ["N", 0.8333, 0.6667, 0.4114], ["N", 0.8333, 0.1667, 0.4114], ["Ga", 0.0, 0.5, 0.3704], ["Ga", 0.1667, 0.8333, 0.3704], ["Ga", 0.0, 0.0, 0.3704], ["Ga", 0.1667, 0.3333, 0.3704], ["Ga", 0.3333, 0.6667, 0.3704], ["Ga", 0.3333, 0.1667, 0.3704], ["Ga", 0.5, 0.5, 0.3704], ["Ga", 0.6667, 0.8333, 0.3704], ["Ga", 0.5, 0.0, 0.3704], ["Ga", 0.6667, 0.3333, 0.3704], ["Ga", 0.8333, 0.6667, 0.3704], ["Ga", 0.8333, 0.1667, 0.3704], ["N", 0.1667, 0.6667, 0.357], ["N", 0.3333, 1.0, 0.357], ["N", 0.1667, 0.1667, 0.357], ["N", 0.3333, 0.5, 0.357], ["N", 0.5, 0.8333, 0.357], ["N", 0.5, 0.3333, 0.357], ["N", 0.6667, 0.6667, 0.357], ["N", 0.8333, 1.0, 0.357], ["N", 0.6667, 0.1667, 0.357], ["N", 0.8333, 0.5, 0.357], ["N", 0.0, 0.8333, 0.357], ["N", 1.0, 0.3333, 0.357], ["H", 0.3333, 1.0, 0.3356], ["H", 0.1667, 0.1667, 0.3356], ["H", 0.3333, 0.5, 0.3356], ["H", 0.5, 0.8333, 0.3356], ["H", 0.6667, 0.6667, 0.3356], ["H", 0.6667, 0.1667, 0.3356], ["H", 0.8333, 0.5, 0.3356], ["H", 0.0, 0.8333, 0.3356], ["H", 1.0, 0.3333, 0.3356], ["Ga", 0.0049, 0.5064, 0.9993], ["Ga", 0.1723, 0.8398, 0.001], ["Ga", 0.9921, 0.0007, 0.999], ["Ga", 0.186, 0.3544, 0.9956], ["Ga", 0.3207, 0.6506, 0.9991], ["Ga", 0.3327, 0.1834, 0.996], ["Ga", 0.4907, 0.4945, 0.9975], ["Ga", 0.6539, 0.8193, 0.9992], ["Ga", 0.4977, 0.0009, 0.0024], ["Ga", 0.6701, 0.3311, 0.0027], ["Ga", 0.8364, 0.6623, 0.006], ["Ga", 0.8416, 0.174, 0.0029], ["N", 0.1677, 0.6724, 0.0136], ["N", 0.3338, 0.0109, 0.0136], ["N", 0.1584, 0.1676, 0.0109], ["N", 0.3416, 0.5052, 0.016], ["N", 0.4912, 0.8268, 0.0116], ["N", 0.5058, 0.3349, 0.0128], ["N", 0.6688, 0.6613, 0.0135], ["N", 0.8226, 0.992, 0.013], ["N", 0.6688, 0.1628, 0.0145], ["N", 0.8355, 0.4975, 0.0155], ["N", 0.0006, 0.8363, 0.0118], ["N", 0.0095, 0.3441, 0.0134], ["Ga", 0.1673, 0.667, 0.0543], ["Ga", 0.3334, 0.0028, 0.0542], ["Ga", 0.1665, 0.1681, 0.0528], ["Ga", 0.3339, 0.4999, 0.0551], ["Ga", 0.4982, 0.8313, 0.0538], ["Ga", 0.4997, 0.3334, 0.0538], ["Ga", 0.6649, 0.665, 0.0547], ["Ga", 0.8317, 0.9982, 0.0542], ["Ga", 0.667, 0.1659, 0.0553], ["Ga", 0.834, 0.4986, 0.0558], ["Ga", 0.0015, 0.8354, 0.0547], ["Ga", 0.0035, 0.3363, 0.0541], ["N", 0.0, 0.5, 0.0679], ["N", 0.1667, 0.8333, 0.0679], ["N", 0.0, 0.0, 0.0679], ["N", 0.1667, 0.3333, 0.0679], ["N", 0.3333, 0.6667, 0.0679], ["N", 0.3333, 0.1667, 0.0679], ["N", 0.5, 0.5, 0.0679], ["N", 0.6667, 0.8333, 0.0679], ["N", 0.5, 0.0, 0.0679], ["N", 0.6667, 0.3333, 0.0679], ["N", 0.8333, 0.6667, 0.0679], ["N", 0.8333, 0.1667, 0.0679], ["Ga", 0.0, 0.5, 0.1089], ["Ga", 0.1667, 0.8333, 0.1089], ["Ga", 0.0, 0.0, 0.1089], ["Ga", 0.1667, 0.3333, 0.1089], ["Ga", 0.3333, 0.6667, 0.1089], ["Ga", 0.3333, 0.1667, 0.1089], ["Ga", 0.5, 0.5, 0.1089], ["Ga", 0.6667, 0.8333, 0.1089], ["Ga", 0.5, 0.0, 0.1089], ["Ga", 0.6667, 0.3333, 0.1089], ["Ga", 0.8333, 0.6667, 0.1089], ["Ga", 0.8333, 0.1667, 0.1089], ["N", 0.1667, 0.6667, 0.1223], ["N", 0.3333, 1.0, 0.1223], ["N", 0.1667, 0.1667, 0.1223], ["N", 0.3333, 0.5, 0.1223], ["N", 0.5, 0.8333, 0.1223], ["N", 0.5, 0.3333, 0.1223], ["N", 0.6667, 0.6667, 0.1223], ["N", 0.8333, 1.0, 0.1223], ["N", 0.6667, 0.1667, 0.1223], ["N", 0.8333, 0.5, 0.1223], ["N", 0.0, 0.8333, 0.1223], ["N", 1.0, 0.3333, 0.1223], ["Ga", 0.1667, 0.6667, 0.1633], ["Ga", 0.3333, 1.0, 0.1633], ["Ga", 0.1667, 0.1667, 0.1633], ["Ga", 0.3333, 0.5, 0.1633], ["Ga", 0.5, 0.8333, 0.1633], ["Ga", 0.5, 0.3333, 0.1633], ["Ga", 0.6667, 0.6667, 0.1633], ["Ga", 0.8333, 1.0, 0.1633], ["Ga", 0.6667, 0.1667, 0.1633], ["Ga", 0.8333, 0.5, 0.1633], ["Ga", 0.0, 0.8333, 0.1633], ["Ga", 1.0, 0.3333, 0.1633], ["N", 0.0, 0.5, 0.1768], ["N", 0.1667, 0.8333, 0.1768], ["N", 0.0, 0.0, 0.1768], ["N", 0.1667, 0.3333, 0.1768], ["N", 0.3333, 0.6667, 0.1768], ["N", 0.3333, 0.1667, 0.1768], ["N", 0.5, 0.5, 0.1768], ["N", 0.6667, 0.8333, 0.1768], ["N", 0.5, 0.0, 0.1768], ["N", 0.6667, 0.3333, 0.1768], ["N", 0.8333, 0.6667, 0.1768], ["N", 0.8333, 0.1667, 0.1768], ["Ga", 0.0, 0.5, 0.2178], ["Ga", 0.1667, 0.8333, 0.2178], ["Ga", 0.0, 0.0, 0.2178], ["Ga", 0.1667, 0.3333, 0.2178], ["Ga", 0.3333, 0.6667, 0.2178], ["Ga", 0.3333, 0.1667, 0.2178], ["Ga", 0.5, 0.5, 0.2178], ["Ga", 0.6667, 0.8333, 0.2178], ["Ga", 0.5, 0.0, 0.2178], ["Ga", 0.6667, 0.3333, 0.2178], ["Ga", 0.8333, 0.6667, 0.2178], ["Ga", 0.8333, 0.1667, 0.2178], ["N", 0.1667, 0.6667, 0.2312], ["N", 0.3333, 1.0, 0.2312], ["N", 0.1667, 0.1667, 0.2312], ["N", 0.3333, 0.5, 0.2312], ["N", 0.5, 0.8333, 0.2312], ["N", 0.5, 0.3333, 0.2312], ["N", 0.6667, 0.6667, 0.2312], ["N", 0.8333, 1.0, 0.2312], ["N", 0.6667, 0.1667, 0.2312], ["N", 0.8333, 0.5, 0.2312], ["N", 0.0, 0.8333, 0.2312], ["N", 1.0, 0.3333, 0.2312], ["H", 0.3333, 1.0, 0.2526], ["H", 0.1667, 0.1667, 0.2526], ["H", 0.3333, 0.5, 0.2526], ["H", 0.5, 0.8333, 0.2526], ["H", 0.6667, 0.6667, 0.2526], ["H", 0.6667, 0.1667, 0.2526], ["H", 0.8333, 0.5, 0.2526], ["H", 0.0, 0.8333, 0.2526], ["H", 1.0, 0.3333, 0.2526], ["P", 0.0517, 0.1622, 0.9004], ["O", 0.6453, 0.5821, 0.671], ["O", 0.9068, 0.1199, 0.9186], ["O", 0.9637, 0.5775, 0.9667], ["O", 0.2164, 0.0178, 0.7396], ["Sc", 0.7115, 0.8294, 0.8025], ["O", 0.2758, 0.6972, 0.8008], ["Sc", 0.2245, 0.5023, 0.9264], ["O", 0.1577, 0.9442, 0.6766], ["O", 0.4601, 0.4571, 0.6253], ["Sc", 0.2409, 0.8442, 0.8237], ["P", 0.0315, 0.2313, 0.7269], ["O", 0.0489, 0.1877, 0.7575], ["O", 0.0873, 0.5727, 0.9224], ["O", 0.9743, 0.9928, 0.6247], ["O", 0.4839, 0.7659, 0.9278], ["P", 0.6042, 0.6331, 0.699], ["O", 0.1975, 0.3221, 0.6248], ["O", 0.7761, 0.8879, 0.8778], ["O", 0.8845, 0.328, 0.6645], ["O", 0.0266, 0.7292, 0.828], ["O", 0.4318, 0.5219, 0.9273], ["O", 0.6145, 0.7711, 0.6947], ["O", 0.9567, 0.7108, 0.9257], ["O", 0.3629, 0.2039, 0.7742], ["O", 0.3261, 0.5685, 0.838], ["O", 0.3836, 0.994, 0.6619], ["P", 0.222, 0.8921, 0.6566], ["P", 0.8239, 0.775, 0.7392], ["P", 0.6884, 0.3302, 0.9355], ["O", 0.6266, 0.0487, 0.674], ["O", 0.3227, 0.7828, 0.8556], ["O", 0.8942, 0.7179, 0.8711], ["P", 0.6454, 0.3807, 0.8299], ["O", 0.2977, 0.4749, 0.7907], ["O", 0.9204, 0.2053, 0.9666], ["P", 0.3149, 0.0559, 0.7645], ["O", 0.4688, 0.9953, 0.9635], ["O", 0.1208, 0.1759, 0.8046], ["Sc", 0.0631, 0.958, 0.7118], ["O", 0.6924, 0.2832, 0.8188], ["P", 0.8491, 0.0039, 0.6366], ["O", 0.5082, 0.7008, 0.8015], ["Sc", 0.8826, 0.8216, 0.9035], ["O", 0.8811, 0.1714, 0.7195], ["P", 0.3899, 0.1974, 0.8609], ["O", 0.6892, 0.7168, 0.9247], ["O", 0.5272, 0.7452, 0.8648], ["O", 0.2019, 0.8575, 0.9621], ["P", 0.2973, 0.68, 0.6551], ["O", 0.7043, 0.1904, 0.7637], ["Sc", 0.3751, 0.3039, 0.9296], ["O", 0.8559, 0.0099, 0.6679], ["P", 0.5825, 0.0437, 0.7583], ["O", 0.3516, 0.0551, 0.8492], ["O", 0.8556, 0.9109, 0.7233], ["P", 0.6605, 0.9044, 0.8654], ["O", 0.8981, 0.7699, 0.6742], ["O", 0.5618, 0.3087, 0.8578], ["O", 0.7178, 0.3173, 0.9664], ["O", 0.2601, 0.9514, 0.7885], ["P", 0.5107, 0.9719, 0.6545], ["O", 0.4455, 0.0518, 0.7511], ["O", 0.7209, 0.3362, 0.6264], ["O", 0.2145, 0.5157, 0.9694], ["Sc", 0.2662, 0.4019, 0.6963], ["P", 0.3322, 0.9794, 0.9491], ["O", 0.3351, 0.1927, 0.6243], ["P", 0.3615, 0.6743, 0.863], ["O", 0.6515, 0.1973, 0.9202], ["O", 0.9438, 0.9908, 0.9596], ["O", 0.7866, 0.5168, 0.8388], ["O", 0.0365, 0.2143, 0.8732], ["O", 0.3456, 0.3457, 0.9725], ["P", 0.5454, 0.6736, 0.9358], ["O", 0.9568, 0.2775, 0.7975], ["O", 0.6151, 0.9889, 0.8828], ["Sc", 0.3343, 0.3172, 0.8039], ["O", 0.8546, 0.1358, 0.624], ["P", 0.8827, 0.6858, 0.8401], ["O", 0.4483, 0.8089, 0.6601], ["O", 0.2709, 0.5615, 0.6733], ["O", 0.8603, 0.0306, 0.7909], ["O", 0.7127, 0.6414, 0.7214], ["Sc", 0.7347, 0.9891, 0.7025], ["P", 0.9679, 0.586, 0.9344], ["O", 0.5348, 0.0017, 0.6238], ["O", 0.7114, 0.9807, 0.9517], ["O", 0.2001, 0.7413, 0.6649], ["O", 0.5983, 0.9685, 0.7333], ["O", 0.2926, 0.5855, 0.8879], ["P", 0.8697, 0.071, 0.9496], ["O", 0.1094, 0.1737, 0.7087], ["P", 0.8544, 0.412, 0.6454], ["O", 0.6901, 0.9568, 0.8351], ["O", 0.2861, 0.6523, 0.6242], ["O", 0.1702, 0.2825, 0.9196], ["O", 0.8316, 0.4485, 0.9226], ["O", 0.0538, 0.025, 0.9028], ["Sc", 0.5596, 0.9832, 0.9225], ["O", 0.4638, 0.5167, 0.7082], ["O", 0.3304, 0.1177, 0.9556], ["O", 0.1224, 0.3887, 0.7238], ["P", 0.8018, 0.643, 0.6588], ["O", 0.8291, 0.5192, 0.6646], ["O", 0.5587, 0.4157, 0.811], ["Sc", 0.7447, 0.1494, 0.8036], ["O", 0.55, 0.6712, 0.9691], ["O", 0.1839, 0.8804, 0.6261], ["P", 0.9997, 0.1713, 0.7897], ["O", 0.9791, 0.5128, 0.6258], ["O", 0.3264, 0.2679, 0.8437], ["P", 0.3294, 0.3212, 0.6357], ["O", 0.7101, 0.8733, 0.626], ["O", 0.7905, 0.6517, 0.627], ["O", 0.3233, 0.3125, 0.6671], ["O", 0.3693, 0.2101, 0.8921], ["O", 0.755, 0.7604, 0.7668], ["O", 0.358, 0.9588, 0.919], ["O", 0.8051, 0.7446, 0.8241], ["P", 0.3506, 0.6151, 0.8051], ["O", 0.9618, 0.7786, 0.7372], ["O", 0.5681, 0.9692, 0.7864], ["O", 0.5829, 0.3793, 0.9331]]}, "structure_after_r2scan": {"lattice_angstrom": [[9.567, 5.524, 0.0], [-9.567, 5.524, 0.0], [0.0, 0.0, 47.701]], "sites_fractional": [["Ga", 0.9963, 0.5009, 0.5884], ["Ga", 0.1655, 0.8347, 0.5883], ["Ga", 0.9983, 0.9998, 0.587], ["Ga", 0.1647, 0.3303, 0.5874], ["Ga", 0.3284, 0.6631, 0.5866], ["Ga", 0.3334, 0.1671, 0.5869], ["Ga", 0.4968, 0.4959, 0.5883], ["Ga", 0.6704, 0.8358, 0.5884], ["Ga", 0.5026, 0.0, 0.5863], ["Ga", 0.6726, 0.3338, 0.5889], ["Ga", 0.8274, 0.6633, 0.5888], ["Ga", 0.8334, 0.1623, 0.5873], ["N", 0.1634, 0.668, 0.5748], ["N", 0.3339, 0.9995, 0.5751], ["N", 0.1654, 0.164, 0.5735], ["N", 0.3314, 0.499, 0.5742], ["N", 0.4987, 0.8297, 0.5753], ["N", 0.5047, 0.3326, 0.5749], ["N", 0.6616, 0.6648, 0.5753], ["N", 0.8327, 0.9977, 0.5724], ["N", 0.6685, 0.1662, 0.5743], ["N", 0.832, 0.5017, 0.5741], ["N", 0.9971, 0.8299, 0.5757], ["N", 0.9996, 0.3347, 0.5755], ["Ga", 0.1655, 0.6668, 0.5338], ["Ga", 0.3333, 0.0001, 0.5337], ["Ga", 0.1661, 0.1662, 0.5333], ["Ga", 0.3333, 0.4997, 0.5336], ["Ga", 0.5006, 0.8326, 0.5339], ["Ga", 0.5016, 0.3337, 0.534], ["Ga", 0.6659, 0.6666, 0.5342], ["Ga", 0.8332, 0.9997, 0.5329], ["Ga", 0.6676, 0.1675, 0.5337], ["Ga", 0.8328, 0.5003, 0.5338], ["Ga", 0.9991, 0.8325, 0.5342], ["Ga", 0.0001, 0.3337, 0.5341], ["N", 0.0, 0.5, 0.5203], ["N", 0.1667, 0.8333, 0.5203], ["N", 0.0, 0.0, 0.5203], ["N", 0.1667, 0.3333, 0.5203], ["N", 0.3333, 0.6667, 0.5203], ["N", 0.3333, 0.1667, 0.5203], ["N", 0.5, 0.5, 0.5203], ["N", 0.6667, 0.8333, 0.5203], ["N", 0.5, 0.0, 0.5203], ["N", 0.6667, 0.3333, 0.5203], ["N", 0.8333, 0.6667, 0.5203], ["N", 0.8333, 0.1667, 0.5203], ["Ga", 0.0, 0.5, 0.4793], ["Ga", 0.1667, 0.8333, 0.4793], ["Ga", 0.0, 0.0, 0.4793], ["Ga", 0.1667, 0.3333, 0.4793], ["Ga", 0.3333, 0.6667, 0.4793], ["Ga", 0.3333, 0.1667, 0.4793], ["Ga", 0.5, 0.5, 0.4793], ["Ga", 0.6667, 0.8333, 0.4793], ["Ga", 0.5, 0.0, 0.4793], ["Ga", 0.6667, 0.3333, 0.4793], ["Ga", 0.8333, 0.6667, 0.4793], ["Ga", 0.8333, 0.1667, 0.4793], ["N", 0.1667, 0.6667, 0.4659], ["N", 0.3333, 1.0, 0.4659], ["N", 0.1667, 0.1667, 0.4659], ["N", 0.3333, 0.5, 0.4659], ["N", 0.5, 0.8333, 0.4659], ["N", 0.5, 0.3333, 0.4659], ["N", 0.6667, 0.6667, 0.4659], ["N", 0.8333, 1.0, 0.4659], ["N", 0.6667, 0.1667, 0.4659], ["N", 0.8333, 0.5, 0.4659], ["N", 0.0, 0.8333, 0.4659], ["N", 1.0, 0.3333, 0.4659], ["Ga", 0.1667, 0.6667, 0.4249], ["Ga", 0.3333, 1.0, 0.4249], ["Ga", 0.1667, 0.1667, 0.4249], ["Ga", 0.3333, 0.5, 0.4249], ["Ga", 0.5, 0.8333, 0.4249], ["Ga", 0.5, 0.3333, 0.4249], ["Ga", 0.6667, 0.6667, 0.4249], ["Ga", 0.8333, 1.0, 0.4249], ["Ga", 0.6667, 0.1667, 0.4249], ["Ga", 0.8333, 0.5, 0.4249], ["Ga", 0.0, 0.8333, 0.4249], ["Ga", 1.0, 0.3333, 0.4249], ["N", 0.0, 0.5, 0.4114], ["N", 0.1667, 0.8333, 0.4114], ["N", 0.0, 0.0, 0.4114], ["N", 0.1667, 0.3333, 0.4114], ["N", 0.3333, 0.6667, 0.4114], ["N", 0.3333, 0.1667, 0.4114], ["N", 0.5, 0.5, 0.4114], ["N", 0.6667, 0.8333, 0.4114], ["N", 0.5, 0.0, 0.4114], ["N", 0.6667, 0.3333, 0.4114], ["N", 0.8333, 0.6667, 0.4114], ["N", 0.8333, 0.1667, 0.4114], ["Ga", 0.0, 0.5, 0.3704], ["Ga", 0.1667, 0.8333, 0.3704], ["Ga", 0.0, 0.0, 0.3704], ["Ga", 0.1667, 0.3333, 0.3704], ["Ga", 0.3333, 0.6667, 0.3704], ["Ga", 0.3333, 0.1667, 0.3704], ["Ga", 0.5, 0.5, 0.3704], ["Ga", 0.6667, 0.8333, 0.3704], ["Ga", 0.5, 0.0, 0.3704], ["Ga", 0.6667, 0.3333, 0.3704], ["Ga", 0.8333, 0.6667, 0.3704], ["Ga", 0.8333, 0.1667, 0.3704], ["N", 0.1667, 0.6667, 0.357], ["N", 0.3333, 1.0, 0.357], ["N", 0.1667, 0.1667, 0.357], ["N", 0.3333, 0.5, 0.357], ["N", 0.5, 0.8333, 0.357], ["N", 0.5, 0.3333, 0.357], ["N", 0.6667, 0.6667, 0.357], ["N", 0.8333, 1.0, 0.357], ["N", 0.6667, 0.1667, 0.357], ["N", 0.8333, 0.5, 0.357], ["N", 0.0, 0.8333, 0.357], ["N", 1.0, 0.3333, 0.357], ["H", 0.3333, 1.0, 0.3356], ["H", 0.1667, 0.1667, 0.3356], ["H", 0.3333, 0.5, 0.3356], ["H", 0.5, 0.8333, 0.3356], ["H", 0.6667, 0.6667, 0.3356], ["H", 0.6667, 0.1667, 0.3356], ["H", 0.8333, 0.5, 0.3356], ["H", 0.0, 0.8333, 0.3356], ["H", 1.0, 0.3333, 0.3356], ["Ga", 0.0032, 0.5063, 0.9992], ["Ga", 0.172, 0.8386, 0.0012], ["Ga", 0.9912, 0.9985, 0.9997], ["Ga", 0.1838, 0.3523, 0.9958], ["Ga", 0.3197, 0.6498, 0.9991], ["Ga", 0.3301, 0.1821, 0.9963], ["Ga", 0.4889, 0.4944, 0.9973], ["Ga", 0.6537, 0.8201, 0.9985], ["Ga", 0.4972, 0.0005, 0.0026], ["Ga", 0.6701, 0.3303, 0.003], ["Ga", 0.8373, 0.6605, 0.0048], ["Ga", 0.8412, 0.1734, 0.003], ["N", 0.1667, 0.671, 0.0138], ["N", 0.3334, 0.0103, 0.0138], ["N", 0.157, 0.1657, 0.0116], ["N", 0.34, 0.5041, 0.0161], ["N", 0.4909, 0.8264, 0.0116], ["N", 0.505, 0.3343, 0.0126], ["N", 0.67, 0.662, 0.013], ["N", 0.8224, 0.992, 0.0133], ["N", 0.6685, 0.1619, 0.0147], ["N", 0.8347, 0.4963, 0.0159], ["N", 0.0007, 0.835, 0.0121], ["N", 0.0084, 0.3438, 0.0134], ["Ga", 0.167, 0.6667, 0.0543], ["Ga", 0.3333, 0.0027, 0.0542], ["Ga", 0.1662, 0.1678, 0.0529], ["Ga", 0.3337, 0.4999, 0.0551], ["Ga", 0.4981, 0.8311, 0.0536], ["Ga", 0.4996, 0.3335, 0.0537], ["Ga", 0.6655, 0.6652, 0.0542], ["Ga", 0.8315, 0.9982, 0.0542], ["Ga", 0.667, 0.1658, 0.0553], ["Ga", 0.834, 0.4989, 0.0559], ["Ga", 0.0011, 0.8349, 0.0545], ["Ga", 0.0034, 0.3365, 0.054], ["N", 0.0, 0.5, 0.0679], ["N", 0.1667, 0.8333, 0.0679], ["N", 0.0, 0.0, 0.0679], ["N", 0.1667, 0.3333, 0.0679], ["N", 0.3333, 0.6667, 0.0679], ["N", 0.3333, 0.1667, 0.0679], ["N", 0.5, 0.5, 0.0679], ["N", 0.6667, 0.8333, 0.0679], ["N", 0.5, 0.0, 0.0679], ["N", 0.6667, 0.3333, 0.0679], ["N", 0.8333, 0.6667, 0.0679], ["N", 0.8333, 0.1667, 0.0679], ["Ga", 0.0, 0.5, 0.1089], ["Ga", 0.1667, 0.8333, 0.1089], ["Ga", 0.0, 0.0, 0.1089], ["Ga", 0.1667, 0.3333, 0.1089], ["Ga", 0.3333, 0.6667, 0.1089], ["Ga", 0.3333, 0.1667, 0.1089], ["Ga", 0.5, 0.5, 0.1089], ["Ga", 0.6667, 0.8333, 0.1089], ["Ga", 0.5, 0.0, 0.1089], ["Ga", 0.6667, 0.3333, 0.1089], ["Ga", 0.8333, 0.6667, 0.1089], ["Ga", 0.8333, 0.1667, 0.1089], ["N", 0.1667, 0.6667, 0.1223], ["N", 0.3333, 1.0, 0.1223], ["N", 0.1667, 0.1667, 0.1223], ["N", 0.3333, 0.5, 0.1223], ["N", 0.5, 0.8333, 0.1223], ["N", 0.5, 0.3333, 0.1223], ["N", 0.6667, 0.6667, 0.1223], ["N", 0.8333, 1.0, 0.1223], ["N", 0.6667, 0.1667, 0.1223], ["N", 0.8333, 0.5, 0.1223], ["N", 0.0, 0.8333, 0.1223], ["N", 1.0, 0.3333, 0.1223], ["Ga", 0.1667, 0.6667, 0.1633], ["Ga", 0.3333, 1.0, 0.1633], ["Ga", 0.1667, 0.1667, 0.1633], ["Ga", 0.3333, 0.5, 0.1633], ["Ga", 0.5, 0.8333, 0.1633], ["Ga", 0.5, 0.3333, 0.1633], ["Ga", 0.6667, 0.6667, 0.1633], ["Ga", 0.8333, 1.0, 0.1633], ["Ga", 0.6667, 0.1667, 0.1633], ["Ga", 0.8333, 0.5, 0.1633], ["Ga", 0.0, 0.8333, 0.1633], ["Ga", 1.0, 0.3333, 0.1633], ["N", 0.0, 0.5, 0.1768], ["N", 0.1667, 0.8333, 0.1768], ["N", 0.0, 0.0, 0.1768], ["N", 0.1667, 0.3333, 0.1768], ["N", 0.3333, 0.6667, 0.1768], ["N", 0.3333, 0.1667, 0.1768], ["N", 0.5, 0.5, 0.1768], ["N", 0.6667, 0.8333, 0.1768], ["N", 0.5, 0.0, 0.1768], ["N", 0.6667, 0.3333, 0.1768], ["N", 0.8333, 0.6667, 0.1768], ["N", 0.8333, 0.1667, 0.1768], ["Ga", 0.0, 0.5, 0.2178], ["Ga", 0.1667, 0.8333, 0.2178], ["Ga", 0.0, 0.0, 0.2178], ["Ga", 0.1667, 0.3333, 0.2178], ["Ga", 0.3333, 0.6667, 0.2178], ["Ga", 0.3333, 0.1667, 0.2178], ["Ga", 0.5, 0.5, 0.2178], ["Ga", 0.6667, 0.8333, 0.2178], ["Ga", 0.5, 0.0, 0.2178], ["Ga", 0.6667, 0.3333, 0.2178], ["Ga", 0.8333, 0.6667, 0.2178], ["Ga", 0.8333, 0.1667, 0.2178], ["N", 0.1667, 0.6667, 0.2312], ["N", 0.3333, 1.0, 0.2312], ["N", 0.1667, 0.1667, 0.2312], ["N", 0.3333, 0.5, 0.2312], ["N", 0.5, 0.8333, 0.2312], ["N", 0.5, 0.3333, 0.2312], ["N", 0.6667, 0.6667, 0.2312], ["N", 0.8333, 1.0, 0.2312], ["N", 0.6667, 0.1667, 0.2312], ["N", 0.8333, 0.5, 0.2312], ["N", 0.0, 0.8333, 0.2312], ["N", 1.0, 0.3333, 0.2312], ["H", 0.3333, 1.0, 0.2526], ["H", 0.1667, 0.1667, 0.2526], ["H", 0.3333, 0.5, 0.2526], ["H", 0.5, 0.8333, 0.2526], ["H", 0.6667, 0.6667, 0.2526], ["H", 0.6667, 0.1667, 0.2526], ["H", 0.8333, 0.5, 0.2526], ["H", 0.0, 0.8333, 0.2526], ["H", 1.0, 0.3333, 0.2526], ["P", 0.0426, 0.1558, 0.9009], ["O", 0.6343, 0.5772, 0.6708], ["O", 0.8953, 0.1053, 0.9194], ["O", 0.9562, 0.5853, 0.9677], ["O", 0.2231, 0.0105, 0.7402], ["Sc", 0.6988, 0.8235, 0.8012], ["O", 0.2665, 0.6883, 0.8023], ["Sc", 0.2119, 0.4927, 0.9269], ["O", 0.1482, 0.93, 0.6785], ["O", 0.4514, 0.4535, 0.6259], ["Sc", 0.2281, 0.8329, 0.8243], ["P", 0.0261, 0.2381, 0.729], ["O", 0.0403, 0.2264, 0.7614], ["O", 0.0711, 0.5583, 0.9242], ["O", 0.9729, 0.9922, 0.625], ["O", 0.4878, 0.7684, 0.928], ["P", 0.6011, 0.6304, 0.6993], ["O", 0.1892, 0.3178, 0.6252], ["O", 0.7675, 0.8818, 0.8787], ["O", 0.8788, 0.3251, 0.6644], ["O", 0.0151, 0.7241, 0.8285], ["O", 0.424, 0.5182, 0.9275], ["O", 0.6095, 0.7679, 0.6956], ["O", 0.963, 0.7182, 0.9254], ["O", 0.361, 0.1964, 0.7754], ["O", 0.3143, 0.5622, 0.8402], ["O", 0.3761, 0.9855, 0.6632], ["P", 0.2144, 0.8824, 0.6579], ["P", 0.8204, 0.7722, 0.7391], ["P", 0.6851, 0.3283, 0.9371], ["O", 0.6197, 0.0413, 0.6749], ["O", 0.3146, 0.7808, 0.8567], ["O", 0.8762, 0.7046, 0.871], ["P", 0.6336, 0.3728, 0.8306], ["O", 0.284, 0.4637, 0.7932], ["O", 0.9232, 0.2014, 0.967], ["P", 0.3176, 0.0497, 0.7659], ["O", 0.4713, 0.0021, 0.9639], ["O", 0.113, 0.1574, 0.8036], ["Sc", 0.0672, 0.961, 0.7145], ["O", 0.6734, 0.268, 0.8206], ["P", 0.847, 0.002, 0.6369], ["O", 0.4972, 0.6875, 0.8038], ["Sc", 0.8757, 0.8162, 0.9029], ["O", 0.8771, 0.1687, 0.7201], ["P", 0.3825, 0.1959, 0.862], ["O", 0.6845, 0.7075, 0.9255], ["O", 0.5183, 0.7418, 0.8659], ["O", 0.2067, 0.8503, 0.9627], ["P", 0.2935, 0.6729, 0.6554], ["O", 0.7068, 0.1791, 0.7668], ["Sc", 0.3658, 0.2983, 0.9303], ["O", 0.8547, 0.0089, 0.6682], ["P", 0.5857, 0.0342, 0.7602], ["O", 0.3475, 0.0553, 0.8504], ["O", 0.8549, 0.9101, 0.7238], ["P", 0.6528, 0.8986, 0.8661], ["O", 0.8886, 0.7646, 0.6715], ["O", 0.5534, 0.3107, 0.8593], ["O", 0.7268, 0.3185, 0.9673], ["O", 0.2576, 0.9446, 0.7897], ["P", 0.5048, 0.967, 0.655], ["O", 0.4502, 0.0461, 0.7541], ["O", 0.7145, 0.3294, 0.6263], ["O", 0.2102, 0.5149, 0.9697], ["Sc", 0.2655, 0.3993, 0.6981], ["P", 0.3312, 0.9778, 0.9495], ["O", 0.3281, 0.1895, 0.625], ["P", 0.3528, 0.6721, 0.8643], ["O", 0.6567, 0.1998, 0.9211], ["O", 0.9413, 0.9844, 0.9605], ["O", 0.7776, 0.5092, 0.8375], ["O", 0.0264, 0.2125, 0.8745], ["O", 0.3386, 0.3428, 0.973], ["P", 0.5402, 0.6687, 0.9359], ["O", 0.9462, 0.2574, 0.8073], ["O", 0.612, 0.9873, 0.8833], ["Sc", 0.3248, 0.307, 0.8049], ["O", 0.8502, 0.1329, 0.6243], ["P", 0.8689, 0.6779, 0.8397], ["O", 0.4444, 0.8034, 0.6591], ["O", 0.2737, 0.5574, 0.6738], ["O", 0.8549, 0.0232, 0.7894], ["O", 0.7175, 0.6414, 0.7199], ["Sc", 0.7332, 0.9862, 0.7029], ["P", 0.9605, 0.5879, 0.9351], ["O", 0.5295, 0.0023, 0.6245], ["O", 0.7084, 0.9761, 0.9546], ["O", 0.1956, 0.7322, 0.6659], ["O", 0.5997, 0.9629, 0.7345], ["O", 0.2853, 0.5885, 0.8899], ["P", 0.8666, 0.064, 0.9507], ["O", 0.1104, 0.1747, 0.7147], ["P", 0.8469, 0.4082, 0.6455], ["O", 0.6841, 0.9502, 0.8357], ["O", 0.2766, 0.642, 0.6245], ["O", 0.1581, 0.2743, 0.921], ["O", 0.8167, 0.4593, 0.9237], ["O", 0.0478, 0.0204, 0.9026], ["Sc", 0.5604, 0.9841, 0.9232], ["O", 0.4632, 0.5142, 0.7099], ["O", 0.3184, 0.1096, 0.9562], ["O", 0.114, 0.3929, 0.722], ["P", 0.7885, 0.6342, 0.6577], ["O", 0.8148, 0.5102, 0.6646], ["O", 0.5461, 0.4063, 0.8117], ["Sc", 0.7347, 0.137, 0.8077], ["O", 0.5425, 0.6657, 0.9693], ["O", 0.1784, 0.8735, 0.6273], ["P", 0.9907, 0.1648, 0.7923], ["O", 0.9708, 0.5127, 0.6261], ["O", 0.3156, 0.2646, 0.8453], ["P", 0.3209, 0.3174, 0.6363], ["O", 0.7083, 0.8705, 0.6264], ["O", 0.7706, 0.6339, 0.6259], ["O", 0.3131, 0.3077, 0.6677], ["O", 0.3619, 0.2076, 0.8934], ["O", 0.7418, 0.751, 0.7658], ["O", 0.3592, 0.9592, 0.9195], ["O", 0.7927, 0.7385, 0.8239], ["P", 0.3396, 0.6049, 0.8071], ["O", 0.9604, 0.7794, 0.7388], ["O", 0.5688, 0.9523, 0.7874], ["O", 0.5691, 0.3635, 0.9374]]}, "definitions": "The barrier for holes is the channel's valence edge less the insulator's, and that for electrons is the insulator's conduction edge less the channel's. By our own rule, the glass's valence edge passes over one filled level for every 20 anions, which in oxides usually puts it 0.2 to 0.7 eV under the highest, and with nitrogen can put it further. Its conduction edge passes over up to as many empty levels that are spread over fewer than ten atoms.", "run_times": ["r²SCAN and HSE06 on the channel's crystal (4 atoms): 11 s on 16 vCPUs (Intel Xeon).", "melt, quench and vibrations of the glass with PET-MAD, 6 runs (109 atoms): 4,209 to 4,578 s each on 4 vCPUs (AMD EPYC).", "r²SCAN relaxation of the glass in the DFT code, 5 runs (109 atoms): 296 to 672 s each on 16 vCPUs (AMD EPYC, Intel Xeon).", "levels of the glass in the DFT code, once with HSE06 and twice with dielectric-dependent PBE0, 5 runs (109 atoms): 243 to 1,082 s each on 16 vCPUs (AMD EPYC, Intel Xeon).", "r²SCAN relaxation of the glass in the DFT code, with no result: 1,463 s on 16 vCPUs (AMD EPYC).", "melt and quench of the insulator on the channel with PET-MAD, 10 runs (292 atoms): 1,144 to 2,740 s each on 16 vCPUs (AMD EPYC).", "r²SCAN relaxation of the stack in the DFT code, 10 runs (382 atoms): 506 to 1,544 s each on 16 vCPUs (Intel Xeon)."]}